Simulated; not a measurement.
{"formula": "FeNiPt4Ga2", "space_group": "P4/mmm", "property": "relaxed structure and formation energy", "method": {"name": "r²SCAN", "program": "our DFT code", "known_error": "On magnetic metals in our tests, it missed measured formation enthalpies by 0.08 eV per atom and volumes by 2% on average. Its competing phases and elements may have used any of our builds. Put on one zero, their energies agreed within 0.13 meV per atom in nine of ten, but about one magnetic run in fifty ended in another state."}, "notes": ["A learned potential took the relaxation's first steps, and DFT finished it. No distortion of lower symmetry was looked for, except any that an order of spins or orbitals brings, so the crystal may be unstable against one.", "The values with spin–orbit coupling rest on a further run, with no atom moved and the spins started along c. All the others leave it out. In our tests on six compounds, our DFT code and VASP differed by 0.01 eV per atom on average in the coupling's effect on the formation energy.", "The hull is built from a list of measured and predicted phases of these elements, in the same method. Most of those were relaxed by a learned potential and then loosely by DFT, which in a few left the potential's cell as it was.", "In our tests the cohesive energies of 22 transition metals missed by 0.4 eV per atom on average, and a compound carries its elements' errors in proportion.", "The states at the Fermi level are averaged over about 0.1 eV.", "A label such as Ga1 counts that element's sites, in the structure's order.", "Our list of phases has no other structure of this formula, so none was compared.", "r²SCAN puts the magnetic metals Cr, Fe and Co too low in energy beside many of their compounds, so one that has been made can seem unstable, most of all where that element is among its competing phases. In our tests, the formation energies of CoSb, Co₂P, Zr₂Co, HfCo₂, FeGe, FeSi and Cr₃Si lay about 0.1 to 0.2 eV per atom above measured ones, but those of Pt's alloys with Cr or Fe (CrPt₃, FePt, FePt₃ and Fe₃Pt) lay about as far below.", "r²SCAN can give a metal moments that are too large, or that the real one lacks, and can choose the wrong order."], "values": {"formation_energy_eV_per_atom": -0.44, "energy_above_hull_meV_per_atom": 66, "cohesive_energy_eV_per_atom": 5.16, "band_gap_eV": 0.0, "states_at_fermi_level_per_eV_per_atom": 0.67, "unenhanced_sommerfeld_coefficient_mJ_per_K2_per_mol_of_atoms": 1.57, "density_g_per_cm3": 15.2, "volume_Å3_per_atom": 14.12, "magnetic_order": "ferrimagnetic", "kind_of_order_is_decided_in_this_method": true, "net_moment_μB_per_formula_unit": 2.66, "formation_energy_with_spin_orbit_eV_per_atom": -0.415, "band_gap_with_spin_orbit_eV": 0.0, "states_at_fermi_level_with_spin_orbit_per_eV_per_atom": 0.65, "dimensions_of_bonding": 3, "is_polar": false, "nearest_neighbours_Å": {"Ni–Pt": 2.64, "Pt–Ga": 2.64, "Fe–Pt": 2.65}, "neighbours": {"Fe": "8 Pt at 2.65 Å and 2 Ga at 2.77 Å", "Ni": "8 Pt at 2.64 Å and 2 Ga at 2.77 Å", "Pt": "2 Ni at 2.64 Å, 4 Ga (2 at 2.64 and 2 at 2.65 Å), 2 Fe at 2.65 Å and 2 Pt at 2.76 and 2.79 Å", "Ga1": "8 Pt at 2.64 Å and 2 Fe at 2.77 Å", "Ga2": "8 Pt at 2.65 Å and 2 Ni at 2.77 Å"}, "lowest_mixture_of_other_formulas": [{"formula": "PtGa", "space_group": "P6_3/mmc", "share_of_atoms": 0.5, "formation_energy_eV_per_atom": -0.708, "structure_is_from": "Alexandria"}, {"formula": "FeNiPt2", "space_group": "P4/mmm", "share_of_atoms": 0.5, "formation_energy_eV_per_atom": -0.305, "structure_is_from": "the Materials Project"}], "energy_above_that_mixture_meV_per_atom": 66}, "structure": {"cell": {"a": 4.513, "c": 5.547}, "sites": [["Fe", "1a", 0, 0, 0], ["Ni", "1d", 0.5, 0.5, 0.5], ["Pt", "4i", 0, 0.5, 0.2513], ["Ga", "1b", 0, 0, 0.5], ["Ga", "1c", 0.5, 0.5, 0]], "relaxed_in": "r²SCAN", "before_relaxation": {"source": "a calculated one from the Open Quantum Materials Database", "space_group": "P4/mmm", "cell": {"a": 4.452, "c": 5.656}, "sites": [["Fe", "1a", 0, 0, 0], ["Ni", "1d", 0.5, 0.5, 0.5], ["Pt", "4i", 0, 0.5, 0.2504], ["Ga", "1b", 0, 0, 0.5], ["Ga", "1c", 0.5, 0.5, 0]]}}, "notes_on_the_results": {"notes": ["The formation energy is relative to ferromagnetic bcc Fe, ferromagnetic fcc Ni, fcc Pt and α-Ga."]}, "run_times": {"relaxation_and_ground_state": ["The learned potential PET-OMat, first guess at the structure, which DFT may not use (8 atoms): 12 s on 4 vCPUs (Intel Xeon).", "Our DFT code, r²SCAN single point, 11 runs: from 8 s (8 atoms, 360 k-points, light settings) to 29 s (16 atoms, 180 k-points, spin-polarised, light settings) on 4 vCPUs, summing to 3.3 min.", "Our DFT code, r²SCAN single point, 5 runs (spin-polarised): from 16 s (16 atoms, 216 k-points, light settings) to 55 s (32 atoms, 256 k-points) on 16 vCPUs, summing to 3.0 min.", "Our DFT code, r²SCAN relaxation, 3 runs (spin-polarised): from 9 s (8 atoms, 320 k-points, 4 steps) to 60 s (32 atoms, 98 k-points, 4 steps) on 16 vCPUs (AMD EPYC), summing to 1.9 min.", "Our DFT code, r²SCAN single point with band energies (8 atoms, 768 k-points, bands at 193 k-points, spin-polarised): 20 s on 16 vCPUs (AMD EPYC).", "Our DFT code, r²SCAN single point with density of states (8 atoms, 216 k-points, 1,728-point k-mesh for the density of states, spin-polarised): 12 s on 16 vCPUs (AMD EPYC).", "Our DFT code, r²SCAN+SOC single point with density of states (8 atoms, 216 k-points, 1,728-point k-mesh for the density of states): 24 s on 16 vCPUs (AMD EPYC).", "Together these used 1.8 vCPU-hours."]}}